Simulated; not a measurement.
{"formula": "LaGa3Ge", "space_group": "Cmcm", "property": "electric field gradients and quadrupole couplings", "method": {"name": "r²SCAN", "program": "dft", "known_error": "In our tests on 74 crystals, 83 quadrupole couplings of various elements lay typically 10% from the measured ones, and within 25% four times in five, though small ones can be far off."}, "notes": ["The gradients are for atoms at rest. Vzz is the tensor's principal value of largest size. A coupling is the size of eQVzz/h, for the isotope's tabulated quadrupole moment Q (Stone, IAEA, INDC(NDS)-0833, 2021). A site's number counts its element's sites in the structure's order."], "caution": "Some of these results are doubtful; see the notes after them.", "structure": {"cell": {"a": 6.688, "b": 9.604, "c": 6.519}, "sites": [["La", "4c", 0, 0.2337, 0.25], ["Ga", "4c", 0, 0.6306, 0.25], ["Ga", "8e", 0.2677, 0, 0], ["Ge", "4c", 0, 0.889, 0.25]], "relaxed_in": "r²SCAN", "starting_structure": "a calculated one from the Alexandria database"}, "values": {"sites": {"La": {"Vzz_1e21_V_per_m2": 1.53, "asymmetry": 0.92, "isotope": "139La", "quadrupole_coupling_size_MHz": 7.63, "highest_NQR_line_MHz": 1.48}, "Ga1": {"Vzz_1e21_V_per_m2": -0.53, "asymmetry": 0.02, "Vzz_axis": "along a", "isotope": "69Ga", "quadrupole_coupling_size_MHz": 2.17, "highest_NQR_line_MHz": 1.09}, "Ga2": {"Vzz_1e21_V_per_m2": -6.89, "asymmetry": 0.2, "Vzz_axis": "at 52° to its shortest bond (to Ga)", "isotope": "69Ga", "quadrupole_coupling_size_MHz": 28.5, "highest_NQR_line_MHz": 14.3}, "Ge": {"Vzz_1e21_V_per_m2": 4.61, "asymmetry": 0.79, "isotope": "73Ge", "quadrupole_coupling_size_MHz": 21.8, "highest_NQR_line_MHz": 3.45}}}, "ground_state": {"method": "r²SCAN", "program": "dft", "energy_above_hull_meV_per_atom": 84, "magnetic_order": "none"}, "notes_on_the_results": {"notes": ["At Ga1, a coarser mesh of k-points changes the gradient by 7%.", "By Löwdin's projections, Ga1's p orbital along the axis of Vzz holds 0.77 electrons, and the two across it 0.74 each on average; Ga2's p orbital along the axis of Vzz holds 0.81 electrons, and the two across it 0.62 each on average. These counts move charge from anions to cations, so they compare only between sites with like neighbours, and to about 0.03 electron. In our tests an imbalance of under 0.2 electron followed the gradient poorly.", "At La and Ge, a coarser mesh of k-points may change the gradient by up to a quarter, or by 0.04 × 10²¹ V/m² where it is small.", "Where the asymmetry is near 1, Vzz's sign and axis say little."]}, "run_times": {"this_property": ["r²SCAN single point with electric field gradients, 2 runs (10 atoms): 31 s (960 k-points) and 43 s (1,960 k-points) on 16 vCPUs (Intel Xeon).", "r²SCAN single point (10 atoms, 432 k-points): 59 s on 4 vCPUs (Intel Xeon).", "Together these used 24 vCPU-minutes."]}}